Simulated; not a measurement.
{"formula": "FeNiAu", "space_group": "Imm2", "property": "magnetic ground state among collinear orders", "method": {"name": "r²SCAN", "program": "dft", "known_error": "On metals of V to Ni other than oxides and halides in our tests, it told rightly whether a magnet has a net moment or is an antiferromagnet in 82 of 96, made strong magnets' net moments 14% too large on average, and gave moments to 13 of 22 that have no magnetic order. Its competing phases and elements may have used any of our builds. Put on one zero, their energies agreed within 0.13 meV per atom in nine of ten, but about one magnetic run in fifty ended in another state."}, "notes": ["The moments are spins alone, and a site's is that within a sphere whose radius is about 0.4 of its atom's shortest bond.", "The values with spin–orbit coupling rest on a further run, with no atom moved and the spins started along c. All the others leave it out.", "Moments that are too large can reverse the polarisation's sign, as they do in iron.", "r²SCAN puts the magnetic metals Cr, Fe and Co too low in energy beside many of their compounds, so one that has been made can seem unstable, most of all where that element is among its competing phases.", "In our tests r²SCAN made most magnetic metals' net moments too large, a few by over half. A weak moment can be several times too large, and even a large one may not be real."], "caution": "Some of these results are doubtful; see the notes after them.", "structure": {"cell": {"a": 2.922, "b": 3.246, "c": 8.534}, "sites": [["Fe", "2a", 0, 0, 0], ["Ni", "2a", 0, 0, 0.3688], ["Au", "2a", 0, 0, 0.6849]], "relaxed_in": "r²SCAN", "starting_structure": "a calculated one from the Alexandria database"}, "values": {"magnetic_order": "ferromagnetic", "kind_of_order_is_decided_in_this_method": true, "net_moment_μB_per_formula_unit": 3.91, "magnetisation_T": 1.13, "site_moments_μB": {"Fe": 3.24, "Ni": 0.75, "Au": 0.07}, "spin_polarisation_at_fermi_level_percent": -46, "with_spin_orbit": {"sizes_of_spin_moments_μB": {"Fe": 3.24, "Ni": 0.74}, "net_spin_moment_μB_per_formula_unit": 3.9}, "without_it_on_the_same_k_points": {"sizes_of_spin_moments_μB": {"Fe": 3.24, "Ni": 0.74}, "net_spin_moment_μB_per_formula_unit": 3.9}, "list_of_orders": [{"order": "parallel spins", "energy_meV_per_magnetic_atom": 0}, {"order": "spins opposed in none of the Fe–Fe pairs at 2.99 Å, none at 3.16 Å and half at 4.80 Å", "energy_meV_per_magnetic_atom": 30}, {"order": "spins opposed in half of the Fe–Fe pairs at 2.99 Å, none at 3.16 Å and 1/4 at 4.80 Å", "energy_meV_per_magnetic_atom": 58}, {"order": "spins opposed in none of the Fe–Fe pairs at 2.99 Å, none at 3.16 Å and all at 4.80 Å", "energy_meV_per_magnetic_atom": 70}, {"order": "spins opposed in all of the Fe–Fe pairs at 2.99 Å, none at 3.16 Å and half at 4.80 Å", "energy_meV_per_magnetic_atom": 138}]}, "ground_state": {"method": "r²SCAN", "program": "dft", "energy_above_hull_meV_per_atom": 84}, "notes_on_the_results": {"notes": ["By their coarse meshes of k-points, the list's energies can be several meV off.", "The polarisation is averaged over about 0.1 eV, and is negative since it favours the minority spin.", "This is the lowest state found from 15 collinear starts. The list's distances and energies, per Fe or Ni atom, are from rougher runs with fewer k-points, on the structure to which parallel spins first relaxed. With the two compared states relaxed and with the full k-points, the best other state of short period (spins opposed in none of the pairs at 2.99 Å, none at 3.16 Å and all at 4.80 Å) lies 50 meV per Fe or Ni atom higher. An order that turns over less often, as with two layers up and two down, or unevenly, as with one spin in four, lies closer to parallel spins, at +28 meV per Fe or Ni atom with the full k-points, but isn't counted as the best other state. The list leaves out further states, from +107 up.", "The best other state, which lay at +70 meV per Fe or Ni atom in the rougher runs, has relaxed into a structure that differs from the ground state's by a strain of up to 7.0%. A start with parallel spins that is relaxed from there reaches no clearly lower form."]}}